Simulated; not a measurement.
{"formula": "Li6Ni2O7", "space_group": "P-1", "property": "Bader charges", "method": {"name": "r²SCAN+U (U = 2.4 eV on Ni), with Bader's analysis of the density", "program": "our DFT code", "known_error": "In our tests on over 100 crystals, our DFT code's and VASP's mean charges of an element differed by 0.01 e in the median, and by about 0.3 e at most, in perchlorates, where our DFT code's match a calculation with all the electrons."}, "notes": ["Sites are numbered by element in the order of the structure's list, and are given only where an element's atoms differ by 0.05 e or more.", "A Bader charge is not an oxidation state: in a salt it's usually smaller, and in an alloy it also counts how the atoms share the space.", "Our own script averages the atoms' charges, and gives any maximum of the density on a bond between two like atoms of a non-metal or metalloid to those atoms.", "The remaining notes are on the crystal's structure and ground state.", "In a compound of low-spin Fe, Co or Ni without moments, the gap in r²SCAN+U can be too wide as well as too narrow."], "structure": {"cell": {"a": 4.831, "b": 4.911, "c": 5.625, "alpha": 87.87, "beta": 73.49, "gamma": 78.82}, "sites": [["Li", "2i", 0.2711, 0.58, 0.4413], ["Li", "2i", 0.2695, 0.1329, 0.1693], ["Li", "2i", 0.2804, 0.1345, 0.7026], ["Ni", "2i", 0.2465, 0.6292, 0.9352], ["O", "1a", 0, 0, 0], ["O", "2i", 0.0043, 0.5072, 0.7732], ["O", "2i", 0.4644, 0.7618, 0.6446], ["O", "2i", 0.4879, 0.7121, 0.1172]], "relaxed_in": "r²SCAN+U (U = 2.4 eV on Ni)", "starting_structure": "a calculated one from the Open Quantum Materials Database"}, "values": {"mean_charges_e": {"Li": 0.89, "Ni": 1.53, "O": -1.2}, "charges_of_unlike_sites_e": {"O1": -1.26, "O2": -1.17, "O3": -1.29, "O4": -1.11}, "mean_basin_volumes_Å3": {"Li": 2.9, "Ni": 6.7, "O": 13.5}}, "ground_state": {"method": "r²SCAN+U", "program": "our DFT code", "energy_above_hull_meV_per_atom": 60, "magnetic_order": "none"}, "run_times": {"this_property": ["Our DFT code, r²SCAN+U single point with Bader charges (15 atoms, 320 k-points): 16 s on 16 vCPUs (Intel Xeon)."]}}